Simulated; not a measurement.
{"film": "amorphous Ga–Zn oxide (Ga:Zn = 1:1)", "defect": "one H in an oxygen vacancy", "method": "Plane-wave PAW DFT in VASP 6.6.1, with the potentials In_d, Ga_d_GW, Zn, O and H, at 450 eV, in a periodic amorphous cell of about 72 metal atoms, made self-consistent at the one k-point (¼, ¼, ¼). Each run begins with a rough one in PBEsol, which in a charged cell gives a BRMIX warning, as it starts from neutral atoms. Every run is a single point at a structure that r²SCAN relaxed in our DFT code, in a cell that a learned potential had quenched. A defect's structure is a minimum from a search about one site. It needn't be the lowest there, nor its charge the stable one. The cell has one defect for about 100 O, and a uniform background cancels any charge. Its O are matched to the perfect film's by the least movement, which also names any vacant site, and a distance from the defect is from the nearest of that site and its H. r²SCAN and LAK are meta-GGAs, and HSE06 is a screened hybrid. A shift is a core electron's binding energy, as XPS sees it, less its element's mean in the perfect cell. An initial-state shift has no hole, and is that of the depth of r²SCAN's 1s level, for the metals too. A shift with the hole comes from the cost in total energy of taking an electron from one atom's O 1s, In 3d, Ga 2p or Zn 2p shell and out of the cell, while the valence electrons relax, without spin, and the atoms and the other core electrons are held. That cost less the 1s level's depth is set against its mean over eight O, or two atoms of that metal, drawn at random from the perfect cell, and the difference is added to the initial-state shift. A defect's cell is aligned with the perfect one on the levels of the half of the atoms that lie furthest from the defect. The atoms described are any hydroxyl's O, the nearest metal to any H on metal and, where electrons are trapped, the nearby metal or pair of metals whose spheres gain most s electrons in r²SCAN. Beside an H, those must also match the metals that hold the electrons in our DFT code. If that leaves no O or no metal, the most changed one is added, which is that within 4 Å whose 1s level the defect moves most, up or down. In, Ga and Zn count as bonded to O within 2.65, 2.35 and 2.5 Å, and to H within 2.45, 2.2 and 2.25, and H to O within 1.3.", "film's_making": "The film is modelled by 8 cubic, periodic and stoichiometric cells of 162 atoms, with no surface and no hydrogen of their own. A learned potential cooled each from a melt, at 10 K/ps from 1,900 to 700 K, at no pressure. r²SCAN relaxed the cells to zero pressure, though a cube keeps a shear stress of about 1 GPa, and aged them: it put a vacancy (neutral, and +2) or a proton at each O, or a hydride beside each metal atom, relaxed, undid that and relaxed again, and kept any form that was over 0.04 eV lower with no O–O or metal–metal bond. A wider search can still find lower ones. A sputtered or ALD film isn't made so, and its structure may differ.", "known_errors": "An initial-state shift can have the wrong sign beside a defect: in our first 450 or so defects, r²SCAN's hole added 0.4 to 1.0 eV at a hydroxyl, and took 0.3 to 1.0 eV from a metal with trapped electrons, 0.2 ± 0.1 from a hydride's metal and 0.1 ± 0.2 from an O beside a vacancy. Beside a charged defect that was alone, with no free carriers, the shifts would be roughly 0.2 eV higher for each positive charge and lower for each negative one, which can be 100% of them, and that isn't added. The few drawn atoms leave the zero of the shifts with a hole unsure by about 0.04 eV, or 8% of a shift of 0.5 eV. In five defects' cells, a cutoff of 600 eV or four k-points moved r²SCAN's shifts by at most 0.01 eV, or 2% of their mean size. Between gases, such shifts were within about 5% of those of PySCF with all electrons, though each metal had only two or three gases. No larger cell was tried, and no second code has repeated a film.", "lab_check": "Against hydroxyls' measured O 1s shifts in eight crystalline hydroxides and oxyhydroxides, r²SCAN's were 14% (0.16 eV) off on average, mostly too small, which passes our bar of 25%. LAK's and HSE06's were 12% off. In amorphous InGaZnO₄, ZnGa₂O₄ and ZnAl₂O₄, seven separations of O 1s from a metal's line, less the same in that metal's own oxide, were 92% (0.23 eV) off in r²SCAN, which misses that bar, though the sources themselves scatter by 0.1 to 0.3 eV. The shifts of metal–metal bonds in GaSe and InSe had the right sign and were 33% too small, but are too few for a test. No shift at a vacancy or a hydride was checked.", "series": "XPS shifts: single H atoms in oxygen vacancies in amorphous Ga–Zn oxide (Ga:Zn = 1:1)", "cell": {"name": "cell 2, site 102", "atoms_with_no_defect": "Ga36 Zn36 O90", "side_Å": 12.53, "film's_density_g/cm³": 5.17}, "charge": "−1", "hydrogen_is": "H on metal", "metals_about_the_vacant_site_in_the_perfect_film": "Ga3", "atoms_within_4_Å_of_the_defect_or_described_below,_by_their_numbers_in_this_cell,_xyz_in_Å": "the vacant site: -0.14 -0.08 -0.52; H 161: 0.00 0.00 0.00; Ga 24: -1.05 0.61 0.99; O 139: -0.23 -0.55 -2.12; Ga 19: 0.79 -1.61 -0.91; Ga 23: 0.81 1.03 -2.28; O 130: 0.68 -2.27 0.80; O 101: -0.17 2.21 1.36; O 104: 2.04 0.00 1.74; O 109: -1.11 -0.67 2.36; Zn 36: 1.91 1.79 0.86; O 107: -0.71 2.22 -1.98; Ga 9: 0.77 -1.25 2.41; O 142: -2.60 1.15 0.16; O 126: 1.93 1.80 -1.05; O 110: 2.62 -1.20 -1.08; Zn 64: -2.63 1.40 -1.79; O 133: -1.96 -2.78 -0.14; O 108: 0.23 -3.02 -2.06; Zn 71: -0.59 3.33 -0.25; Ga 29: -0.74 -1.84 -3.42; Zn 46: -2.07 -2.29 1.75; Zn 58: 3.60 -0.55 0.61; Ga 1: 2.04 0.43 -4.23", "about_this_form": ["Its H is bonded as at charge +1, and metals nearby trap the two further electrons. Except in Ga-rich films with no In, such forms nearly always lie over their site's form at +1 in HSE06, even with the Fermi level at the conduction edge."], "atoms": [{"line": "O 1s of atom 139", "is": "the most changed O within 4 Å", "neighbours_(and_how_many_O_each_metal_has)": "Ga at 1.90 Å (3 O), Ga at 1.90 Å (5 O), Ga at 1.91 Å (4 O); H at 2.21 Å", "from_the_defect_Å": 1.67, "in_the_perfect_film": "Ga at 1.84 Å (4 O), Ga at 1.85 Å (4 O), Ga at 2.01 Å (5 O)", "moved_from_there_Å": 1.37, "initial-state_shift_in_r²SCAN_eV": -0.09, "of_which_the_change_from_the_perfect_film_eV": -0.75, "shift_with_the_hole_eV": {"r²SCAN": -0.17, "LAK": -0.18, "HSE06": -0.14}}, {"line": "Ga 2p of atom 24", "is": "the nearest metal to an H on metal", "neighbours": "O at 1.84, 1.86 and 1.87 Å; H at 1.57 Å; nearest metal Ga at 2.97 Å", "from_the_defect_Å": 1.57, "in_the_perfect_film": "O at 1.83, 1.84, 1.86 and 1.87 Å; nearest metal Ga at 3.04 Å", "moved_from_there_Å": 0.05, "initial-state_shift_in_r²SCAN_eV": 0.09, "of_which_the_change_from_the_perfect_film_eV": -0.09, "shift_with_the_hole_eV": {"r²SCAN": -0.06, "LAK": -0.1, "HSE06": -0.08}}, {"line": "Ga 2p of atom 1", "is": "a metal with a share of the trapped electrons", "neighbours": "O at 1.86, 1.87 and 2.01 Å; nearest metal Ga at 2.38 Å", "from_the_defect_Å": 4.33, "in_the_perfect_film": "O at 1.81, 1.82, 1.84 and 1.91 Å; nearest metal Zn at 2.98 Å", "moved_from_there_Å": 0.34, "s_electrons_gained_in_r²SCAN": 0.13, "initial-state_shift_in_r²SCAN_eV": -0.03, "of_which_the_change_from_the_perfect_film_eV": -0.39, "shift_with_the_hole_eV": {"r²SCAN": -0.34, "LAK": -0.39, "HSE06": -0.37}}, {"line": "Ga 2p of atom 23", "is": "a metal with a share of the trapped electrons", "neighbours": "O at 1.83, 1.90 and 1.95 Å; nearest metal Ga at 2.38 Å", "from_the_defect_Å": 2.29, "in_the_perfect_film": "O at 1.79, 1.85, 1.85 and 1.85 Å; nearest metal Ga at 2.88 Å", "moved_from_there_Å": 0.59, "s_electrons_gained_in_r²SCAN": 0.08, "initial-state_shift_in_r²SCAN_eV": -0.07, "of_which_the_change_from_the_perfect_film_eV": -0.18, "shift_with_the_hole_eV": {"r²SCAN": -0.42, "LAK": -0.47, "HSE06": -0.46}}], "other_atoms_within_4_Å": {"columns": "the atom (and its neighbours), its distance from the defect in Å, its initial-state shift in r²SCAN, and the change in that from the perfect film, in eV", "rows": ["Ga 19 (4 O and 1 H, was 4 O) 1.83 0.16 0.12", "O 130 (Ga3) 2.50 -0.27 0.00", "O 101 (GaZn3) 2.60 0.17 -0.22", "O 104 (GaZn3) 2.68 -0.23 -0.13", "O 109 (Ga2Zn) 2.69 0.36 -0.06", "Zn 36 (5 O) 2.75 -0.37 -0.11", "O 107 (Ga2Zn2) 2.79 0.44 -0.27", "Ga 9 (5 O) 2.82 0.06 -0.02", "O 142 (Ga2Zn) 2.84 0.26 -0.02", "O 126 (GaZn2) 2.84 -0.64 -0.29", "O 110 (Ga2Zn) 3.03 0.11 -0.20", "Zn 64 (4 O) 3.17 0.33 -0.04", "O 133 (Ga2Zn) 3.28 -0.28 0.10", "O 108 (Ga3Zn, was Ga3) 3.33 -0.31 -0.43", "Zn 71 (4 O) 3.39 -0.22 -0.16", "Ga 29 (5 O) 3.44 0.03 -0.24", "Zn 46 (4 O) 3.55 0.14 0.05", "Zn 58 (4 O) 3.70 0.12 -0.01"]}, "initial-state_shifts_in_r²SCAN_of_the_cell's_89_O": {"mean_change_from_the_perfect_film_of_the_11_within_4_Å_eV": -0.21, "greatest_eV": {"here": 0.81, "at_the_same_sites_in_the_perfect_film": 0.87}, "number_over_+0.8_eV": {"here": 1, "at_the_same_sites_in_the_perfect_film": 2}}, "rough_addition_to_the_shifts_beside_the_defect_if_it_were_alone,_with_no_background_or_free_carriers,_as_a_point_charge_in_the_film's_calculated_static_permittivity_eV": -0.25, "mean_seconds_for_one_hole_on_16_vCPUs,_with_the_last_two_starting_from_r²SCAN's_orbitals": {"the start in PBEsol": 275, "r²SCAN": 371, "LAK": 418, "HSE06": 3034}, "run_times": ["r²SCAN ground state, with core levels and field gradients, in VASP, 2 runs (162 atoms): 400 to 627 s each on 16 vCPUs (AMD EPYC, Intel Xeon).", "single points with a core hole in r²SCAN, then LAK, then HSE06, in VASP, 4 runs (162 atoms): 3,337 to 5,040 s each on 16 vCPUs (AMD EPYC).", "LAK ground state, with core levels and field gradients, in VASP (162 atoms): 599 s on 16 vCPUs (AMD EPYC).", "HSE06 ground state, with core levels and field gradients, in VASP (162 atoms): 2,664 s on 16 vCPUs (Intel Xeon)."]}